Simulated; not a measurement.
{"formula": "C15H10Cl2O", "space_group": "P-1", "property": "point defect", "of": {"defect": "C vacancy", "site": ["C", "2i", 0.4161, 0.477, 0.3202]}, "method": {"name": "HSE06 supercell at one k-point, with the atoms held where r²SCAN+rVV10 left them after a search in PBEsol, and corrected for its size", "program": "VASP 6.6.1, with our DFT code for the band gap and the permittivities, and pydefect 0.10.1 for the correction"}, "notes": ["Only the nearest neighbours are listed, so longer bonds may be left out.", "The remaining notes are on the crystal's structure and ground state.", "In a crystal of molecules, the gap in r²SCAN+rVV10 was typically 35 to 45% narrower than by G₀W₀ in our tests."], "caution": "Some of these results are doubtful; see the notes after them.", "structure": {"cell": {"a": 5.83, "b": 7.149, "c": 14.552, "alpha": 102, "beta": 95.1, "gamma": 93.11}, "sites": [["C", "2i", -0.0008, 0.206, 0.4623], ["C", "2i", 0.0163, 0.0714, 0.2918], ["C", "2i", 0.0684, 0.6373, 0.3773], ["C", "2i", 0.0838, 0.0309, 0.7951], ["C", "2i", 0.1025, 0.519, 0.2084], ["C", "2i", 0.114, 0.903, 0.6309], ["C", "2i", 0.152, 0.7069, 0.4679], ["C", "2i", 0.1977, 0.5436, 0.3025], ["C", "2i", 0.2217, 0.4368, 0.1338], ["C", "2i", 0.3099, 0.1116, 0.8071], ["C", "2i", 0.3416, 0.9827, 0.642], ["C", "2i", 0.4161, 0.477, 0.3202], ["C", "2i", 0.4365, 0.0878, 0.7297], ["C", "2i", 0.4381, 0.3744, 0.1539], ["C", "2i", 0.465, 0.6089, 0.7535], ["H", "2i", 0.0666, 0.4318, 0.8063], ["H", "2i", 0.1118, 0.3432, 0.6426], ["H", "2i", 0.1476, 0.4189, 0.0614], ["H", "2i", 0.1921, 0.134, 0.3009], ["H", "2i", 0.3332, 0.7016, 0.491], ["H", "2i", 0.2988, 0.664, 0.7401], ["H", "2i", 0.3849, 0.1904, 0.8759], ["H", "2i", 0.3884, 0.8485, 0.2614], ["H", "2i", 0.445, 0.9654, 0.583], ["H", "2i", 0.4928, 0.4909, 0.3922], ["O", "2i", 0.2112, 0.222, 0.4779], ["Cl", "2i", 0.0729, 0.9393, 0.1074], ["Cl", "2i", 0.4094, 0.7295, 0.9381]], "relaxed_in": "r²SCAN+rVV10", "starting_structure": "a measured one from the Crystallography Open Database"}, "values": {"host_band_gap_eV": 2.96, "stable_charges": [1, 0], "transition_levels": [{"charges": "+1/0", "above_valence_band_eV": 0.02, "below_conduction_band_eV": 2.94}]}, "ground_state": {"method": "r²SCAN+rVV10", "program": "our DFT code", "energy_above_hull_meV_per_atom": 218, "magnetic_order": "none"}, "notes_on_the_results": {"notes": ["Charges from +2 to −2 were calculated, in a supercell of 112 atoms whose images lie 9.0 Å apart. There, at one mean-value k-point, away from Γ, VASP relaxed twelve defect structures with PBEsol, and then, with r²SCAN+rVV10, the best at each charge that the defect held. A relaxation stops, often at its first step in the second functional, once it is predicted to gain under 4 meV more in the first or 8 meV in the second, and that gain is counted. One that runs out of steps may have up to 50 meV left. The size correction (after Kumagai and Oba) uses a static permittivity of 2.7 to 5.0 by axis. Of two sites it is on the one that is lowest at a charge of 0, by 0.28 eV in PBEsol. Its other charges were started only there, and on another site its levels may differ. Of the 15 sites that C has, only three were calculated.", "VASP then ran HSE06 on two of the defect's structures and on the perfect cell, with the atoms held. Those are the states that were stable in r²SCAN or might become so, and the hybrid hasn't tested any other charge. The valence-band top is the perfect cell's highest level, moved by r²SCAN's step from its k-point to the true top, and the gap of 3.0 eV is HSE06's by our DFT code.", "As the Fermi level rises through the gap, the defect's charge goes from +1 to 0. (+1/0) lies 0.02 eV above the valence-band top and 2.94 eV below the conduction-band bottom. No negative state was found to be stable in the gap.", "Counting from the valence-band top, the study from r²SCAN+rVV10's energies, in the same gap, has (+1/0) at 0.13 eV.", "At a charge of 0, one H atom nearby moves 1.8 Å, into the empty site, and then has 1 C at 1.10 Å, while one other H atom moves 1.7 Å, and 3 atoms have between them formed 1 C–H bond of 1.09 Å and 1 C–C bond of 1.51 Å. At a charge of +1, with one unpaired electron and 67% of the atoms' spin on three C and one O, one H atom nearby moves 1.8 Å, into the empty site, and then has 1 C at 1.10 Å, while one other H atom moves 1.7 Å, and 3 atoms have between them formed 1 C–H bond of 1.10 Å and 1 C–C bond of 1.51 Å.", "It didn't settle on every site, so a lower one may have been missed.", "The level (+1/0) lies so near the valence-band top that the charge +1 may not be stable. HSE06 often makes so wide a gap too narrow, by a few tenths of an eV or, in the widest, by over 2 eV, so levels may lie further from one edge or both than is given, and one just inside the true gap may be missed."], "on_the_method": {"known_error": "This sort of defect wasn't checked systematically, but donors' levels deeper than 0.1 eV were 0.3 eV from measured ones on average, and anion vacancies' 0.5 eV."}}, "run_times": {"this_property": ["Our DFT code, r²SCAN single point, 2 runs (56 atoms): 6 s (24 k-points) and 15 s (72 k-points) on 16 vCPUs (AMD EPYC).", "Our DFT code, r²SCAN single point with band energies, 3 runs (56 atoms): from 8 s (24 k-points, bands at 22 k-points) to 24 s (24 k-points, bands at 54 k-points) on 16 vCPUs, summing to 49 s.", "Our DFT code, HSE06 single point with band energies (56 atoms, 24 k-points, bands at 2 k-points): 7.2 min on 32 vCPUs (Intel Xeon).", "Our DFT code, r²SCAN DFPT Γ-point phonons, permittivity and Born charges with their ground state (56 atoms, 32 k-points, further k-points of its own for the field's response): 6.3 min on 16 vCPUs (Intel Xeon).", "pydefect, finite-size charge corrections, 12 runs: 2 to 4 s each on 4 vCPUs, summing to 35 s.", "Its runs, timed or not, include those on the perfect crystal, and the semilocal search for the defect's structures."]}}